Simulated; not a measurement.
{"formula": "Au2P2Se6", "space_group": "C2/m", "property": "orbital make-up of the electronic states", "method": {"name": "r²SCAN+rVV10, with Löwdin's projections of the states", "program": "our DFT code", "known_error": "In our tests on 61 crystals, our DFT code and VASP agreed within 0.05 eV on a centre and 1 point on a share nine times in ten, but another choice of orbitals often changes a share by 10 to 60% of itself, and typically moves a centre by 0.1 eV, or by 0.3 for an early metal's d and 0.7 for a metal's p."}, "notes": ["Our DFT code projects the states on free atoms' orbitals, made orthogonal by Löwdin's method, and our own script averages over energy, so counts and shares are approximate.", "A shell's centre is the mean energy of the middle 80% of its filled states, over all its element's atoms, and its marks are the means around their 10% and 90% points. Its count includes its share of the bonds, so a formally empty shell has one too.", "Energies are from the Fermi level, and states are counted down to −12 eV, or −17 for P 3p and Se 4p. A shell may have gaps between its marks, so its centre is a mean and needn't be a level. Weight in a distant band can pull a mark far out, and the centre too.", "Densities of states are of both spins, and are converged to about 5%, except beside narrow peaks and in dips. Those at the Fermi level are averaged over about 0.1 eV, so beside a steep edge they take in its tail.", "The rest of the states lies in shells that aren't named, such as most elements' outer s, or in no orbital, as between the atoms. Most metals' empty p shells aren't projected on, so their neighbours' counts and shares take in part of that weight.", "These states are calculated without spin–orbit coupling, which would split Au 5d and Se 4p."], "values": {"filled_shells": {"Au 5d": {"electrons_per_atom": 9.5, "centre_eV": -4.19, "lower_mark_eV": -5.8, "upper_mark_eV": -2.2}, "P 3p": {"electrons_per_atom": 3.1, "centre_eV": null, "lower_mark_eV": null, "upper_mark_eV": -2.9}, "Se 4p": {"electrons_per_atom": 4.4, "centre_eV": -3.48, "lower_mark_eV": -6.9, "upper_mark_eV": -1.0}}, "states_at_the_fermi_level_per_eV_per_atom": 0.24, "mean_states_per_eV_per_atom_in_ranges_from_the_fermi_level": {"−1.5 to 0 eV": 0.46, "−0.3 to 0 eV": 0.42, "0 to 0.3 eV": 0.27, "0 to 1.5 eV": 0.16}, "shares_at_the_fermi_level_percent": {"Se 4p": 67, "Au 5d": 24, "P 3p": 3, "the rest": 6}, "states_at_the_fermi_level_per_eV_per_atom_of_its_element": {"Au 5d": 0.28, "P 3p": 0.038, "Se 4p": 0.27}}, "structure": {"cell": {"a": 6.734, "b": 10.801, "c": 7.378, "beta": 112.92}, "sites": [["Au", "4g", 0, 0.1825, 0], ["P", "4i", 0.4624, 0, 0.8353], ["Se", "4i", 0.2286, 0, 0.215], ["Se", "8j", 0.2191, 0.3331, 0.2783]], "relaxed_in": "r²SCAN+rVV10", "starting_structure": "a calculated one from the Open Quantum Materials Database"}, "ground_state": {"method": "r²SCAN+rVV10", "program": "our DFT code", "energy_above_hull_meV_per_atom": 25, "magnetic_order": "none"}, "notes_on_the_results": {"notes": ["Part of P 3p lies far down, among the s bands, which pull its lower mark down to −14.1 eV, and can pull its centre too, which comes out at −7.08 eV, so neither is given as a value.", "Within 1.5 eV of the Fermi level the density of states, per eV and atom and averaged over about 0.1 eV, is highest (0.88) at −1.45 eV. It stays above half of that from −1.63 to −0.83 eV, which reaches beyond those 1.5 eV. Unaveraged, it is under 0.002, as in a gap or a very light band, from about +0.92 to +1.22 eV."]}, "run_times": {"this_property": ["Our DFT code, r²SCAN+rVV10 single point with density of states (10 atoms, 294 k-points, 1,440-point k-mesh for the density of states): 43 s on 16 vCPUs (AMD EPYC)."]}}